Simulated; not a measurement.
{"step": "Mo(CO)4* → Mo(CO)3* + CO*", "face": "Mo(321)", "about": "Part of a network of reactions for the thermal atomic layer deposition of Mo on itself. The slab was cut from the crystal at rev-vdW-DF2's lattice (a = 3.149 Å), and is 8.2 Å thick, with its lowest 45% of atoms held. It has narrow (110) terraces, between close-packed steps. In rev-vdW-DF2's tests of this slab with Cl, CO and an adatom, a finer k-mesh than the energies' moved an energy of adsorption by up to 0.02 eV (0.9%), a wider cell (where the site was the same) by 0.010 eV (0.5%), and more held layers by 0.007 eV (0.4%), where the percentages are of those energies' mean size.", "method": "Plane-wave PAW DFT in our DFT code. rev-vdW-DF2 made the structures and vibrations, from starts that learned potentials proposed, and r²SCAN+rVV10, optB88-vdW and RPBE are single points on those structures. optB88-vdW is close kin to rev-vdW-DF2, so their agreement shows little, and RPBE has no dispersion, so it binds large fragments too weakly. A star marks what is adsorbed. Each fragment is alone in its cell on a clean face, where a film that grows is crowded and rough. Energies are electronic, with no zero-point energy unless they say so. The slab is Mo66, with its lowest 30 atoms held, in a cell of 1.11 nm² by 25 Å, with a dipole correction. Its k-mesh is 2×2 shifted for structures and 3×3 for energies, which are extrapolated from a Gaussian smearing of 0.2 eV. Each energy had a search for lower electronic states. rev-vdW-DF2's also tested for a magnet, and the other methods have spin only where it found one. Wavenumbers are with the slab held still, so by the reduced mass the stretch of a bond to one of its atoms is too low, by up to about half where that atom is much the lighter. Reactants and products are each at their lowest found, and apart, from runs that aren't among those timed here. Atoms count as bonded within 1.22 times the sum of their covalent radii plus 0.1 Å, and hollows of different stacking aren't told apart.", "search": "The learned potential PET-MAD began 18 scans and 40 guesses with the bonds half made, and refined the lowest, which it also tried at 24 other places. Another learned potential climbed from 32 copies of the lowest tops. DFT tried 3 of the lowest paths, and a lower one may exist. Moves between sites and conformers are taken to be faster than the step. One calculator jumped between all these structures, which is the likely cause of any warning on its trajectory's energy.", "known_errors": ["Against 15 barriers of small molecules on Ru, Rh, Ir and NiAl, derived from measurements (three are those of functionals that match molecular beams, one of them RPBE), the mean absolute error was 0.41 eV (46% of the mean size) in rev-vdW-DF2, 0.50 (55%) in r²SCAN+rVV10, 0.35 (39%) in optB88-vdW and 0.16 (18%) in RPBE. On average rev-vdW-DF2 put the 7 from the gas 0.56 eV (77%) too low, the 5 splittings on the surface 0.29 eV (31%) too low and the 3 recombinations 0.28 eV (22%) too high. In rev-vdW-DF2, 29 differences between them of over 0.2 eV (0.87 on average) were 58% off, and 86% had the right sign. So rev-vdW-DF2 missed our pass mark (0.2 eV and 25%, with differences under 50% off and 85% right in sign). RPBE met it. Trends between faces are barely tested. No measured case had a halogen, a precursor or a large ligand, or was on Mo or a silicide.", "In all 26 whole reactions that were checked against tabulated enthalpies (of metal halides, carbonyls and RuO₄), all four methods put the way from the gaseous precursor to the film too far uphill, by a mean 1.6 to 1.9 eV a molecule (47% to 57% of the mean size). Their spread doesn't show this error, and how it's shared among the steps is unknown.", "A random 162 steps were searched again on PET-MAD alone, about three times as hard and from another seed. In rev-vdW-DF2 its top was over 0.1 eV lower (about 14% of a typical barrier) in 24, and that much higher in 11. Only 10 of the lower ones were converged saddles that lead to the products, and those were at most 0.5 eV lower.", "As a test of the program alone, VASP made r²SCAN+rVV10 single points on the same structures for 1099 steps of smaller fragments without spin. Its barriers differed from our DFT code's by a mean 0.004 eV (0.6% of their mean size), and by at most 0.03."], "outcome": "The top is a saddle that was converged on DFT's forces, with a negative curvature along its mode. DFT relaxations from its two sides gave the structures before and after it. Those could stop at 0.05 eV/Å, so either may be a shelf and no true minimum.", "top_above_the_reactants_eV": {"rev-vdW-DF2": 0.51, "r²SCAN+rVV10": 0.49, "optB88-vdW": 0.56, "RPBE": 0.71, "range": "0.22 eV, 39% of their mean size (0.07 eV without RPBE)"}, "reaction_energy_eV": {"rev-vdW-DF2": -0.54, "r²SCAN+rVV10": -0.65, "optB88-vdW": -0.45, "RPBE": -0.28, "range": "0.37 eV, 77% of their mean size (0.20 eV without RPBE)", "signs": "agree"}, "rates": {"about": "By transition-state theory, at kT/h over the highest in free energy of the top and the two sides, with no tunnelling, diffusion or count of equivalent paths. Where two fragments meet, a constant is per site, and is to be multiplied by both coverages. The adsorbate's atoms vibrate harmonically on a rigid slab, with imaginary modes and those under 50 cm⁻¹ raised to that, which understates the entropy of what is loosely bound.", "°C": [200, 300, 400], "forward": {"rev-vdW-DF2_zero_point_change_to_the_top_eV": -0.03, "rev-vdW-DF2_prefactor_over_the_top_at_300_°C_per_s": "1.0e+12", "log10_rate_constant_per_s": {"rev-vdW-DF2": [6.9, 7.8, 8.5], "r²SCAN+rVV10": [7.1, 8.0, 8.6], "optB88-vdW": [6.4, 7.4, 8.1], "RPBE": [4.8, 6.1, 7.0], "range": [2.3, 1.9, 1.6], "range_without_RPBE": [0.7, 0.6, 0.5]}}, "backward": {"rev-vdW-DF2_zero_point_change_to_the_top_eV": 0.02, "rev-vdW-DF2_prefactor_over_the_top_at_300_°C_per_s": "4.0e+12", "log10_rate_constant_per_s": {"rev-vdW-DF2": [1.2, 3.2, 4.6], "r²SCAN+rVV10": [0.2, 2.4, 3.9], "optB88-vdW": [1.6, 3.5, 4.8], "RPBE": [1.9, 3.8, 5.1], "range": [1.7, 1.4, 1.2], "range_without_RPBE": [1.4, 1.1, 0.9]}}}, "in_rev-vdW-DF2": {"apart": {"Mo(CO)4*": "Mo to 6 Mo; C to 1 Mo; O to 2 Mo (×3); C to 3 Mo; C to 4 Mo", "Mo(CO)3*": "Mo to 6 Mo; C to 1 Mo; O to 2 Mo (×3); C to 3 Mo; C to 4 Mo", "CO*": "C to 4 Mo; O to 1 Mo"}, "along_the_path": {"before": {"eV_against_the_top_on_the_structures_mesh": -0.17, "parting_Mo1–C2_Å": 2.22, "bonded": "Mo to 6 Mo; C to 3 Mo (×2); O to 2 Mo (×3); C to 1 Mo; O to 1 Mo; C to 4 Mo"}, "top": {"eV_against_the_top_on_the_structures_mesh": 0.0, "parting_Mo1–C2_Å": 2.82, "bonded": "Mo to 6 Mo; C to 3 Mo (×2); O to 1 Mo (×2); O to 2 Mo (×2); C to 1 Mo; C to 4 Mo"}, "after": {"eV_against_the_top_on_the_structures_mesh": -0.58, "parting_Mo1–C2_Å": 3.95, "bonded": "Mo to 6 Mo; C to 4 Mo (×2); O to 1 Mo (×2); C to 3 Mo; O to 2 Mo (×2); C to 1 Mo"}}, "at_the_top": {"bonds_to_the_slab_Å": {"Mo1–Mo(s)": [2.61, 2.71, 2.79, 3.06, 3.08, 3.11], "C2–Mo(s)": [1.99, 2.35, 2.58], "O3–Mo(s)": [2.27], "C4–Mo(s)": [2.21, 2.23, 2.33], "O5–Mo(s)": [2.11, 2.29], "C6–Mo(s)": [2.32], "O7–Mo(s)": [2.29], "C8–Mo(s)": [2.23, 2.29, 2.31, 2.37], "O9–Mo(s)": [2.16, 2.17]}, "own_bonds_Å": {"C2–O3": 1.25, "Mo1–C4": 2.15, "C4–O5": 1.38, "Mo1–C6": 2.0, "C6–O7": 1.23, "Mo1–C8": 2.11, "C8–O9": 1.42}, "bader_charge_e": -3.65, "bader_charges_e": {"Mo1": 0.94, "C2": 0.18, "O3": -1.13, "C4": -0.32, "O5": -1.07, "C6": 0.32, "O7": -1.11, "C8": -0.42, "O9": -1.04}, "work_function_eV": {"clean": 4.45, "with_it": 5.02}, "d_band_centre_of_the_bonded_atoms_when_clean_eV": -0.18, "largest_move_of_a_slab_atom_Å": 0.21, "wavenumbers_cm-1": "70i 73 132 146 174 190 202 221 232 267 274 294 328 335 349 378 379 403 423 447 453 473 494 830 946 1444 1538", "structure_Å": "Mo1 0.00 0.00 0.86; C2 1.46 -2.40 0.62; O3 1.59 -3.07 1.66; C4 1.24 1.75 0.95; O5 1.63 2.93 1.55; C6 -0.94 -1.37 1.98; O7 -1.43 -2.41 2.40; C8 -1.72 1.09 0.29; O9 -2.92 1.02 1.03; Mo(s) -0.93 -0.15 -1.57; Mo(s) 1.13 -1.94 -1.28; Mo(s) -0.14 2.32 -0.69; Mo(s) 2.19 0.53 -0.65; Mo(s) -1.05 -2.81 0.17; Mo(s) -2.81 -0.91 0.07; Mo(s) 1.22 -4.68 0.11; Mo(s) 3.14 2.77 0.07; Mo(s) 0.98 4.62 0.14; Mo(s) -2.89 1.79 -1.58; Mo(s) -4.84 1.09 0.04"}}, "run_times": ["a search for a fragment's poses with the learned potential PET-MAD (75 atoms): 631 s on 16 vCPUs (AMD EPYC).", "a search for a step's saddles with the learned potential PET-MAD (75 atoms): 1,812 s on 16 vCPUs (Intel Xeon).", "rev-vdW-DF2 search for a saddle and its ends in our DFT code, with the learned potential PET-MAD choosing the steps, 2 runs (75 atoms): 479 to 774 s each on 16 vCPUs (AMD EPYC).", "rev-vdW-DF2 relaxation of a slab in our DFT code (66 atoms): 29 s on 16 vCPUs (AMD EPYC).", "rev-vdW-DF2 single point on a slab in our DFT code, with a search for lower electronic states, 3 runs (66 to 75 atoms): 16 to 488 s each on 16 vCPUs (AMD EPYC, Intel Xeon).", "r²SCAN+rVV10 single point on a slab in our DFT code, with a search for lower electronic states, 2 runs (66 to 75 atoms): 117 to 283 s each on 16 vCPUs (AMD EPYC).", "optB88-vdW single point on a slab in our DFT code, with a search for lower electronic states, 2 runs (66 to 75 atoms): 36 to 108 s each on 16 vCPUs (AMD EPYC).", "RPBE single point on a slab in our DFT code, with a search for lower electronic states, 2 runs (66 to 75 atoms): 34 to 82 s each on 16 vCPUs (AMD EPYC).", "searches for saddles and their ends with a learned potential, and not DFT (75 atoms): 31 s on one shared H100.", "rev-vdW-DF2 force constants of an adsorbate by finite differences in our DFT code, 2 runs (75 atoms): 412 to 492 s each on 16 vCPUs (AMD EPYC)."]}